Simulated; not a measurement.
{"formula": "CdGa4Sb4Se", "space_group": "R3m", "property": "point defect", "of": {"defect": "F on Se's site"}, "method": {"name": "r²SCAN+rVV10 supercell at one k-point, searched from several starting structures in PBEsol, corrected for its size, and set against HSE06's band edges", "program": "VASP 6.6.1, with our DFT code for the band edges and the permittivity, and pydefect 0.10.1 for the correction"}, "notes": ["Charges from +1 to −1 were calculated, in a supercell of 70 atoms whose images lie 11.4 Å apart. There, at one mean-value k-point, away from Γ, VASP relaxed 13 defect structures with PBEsol, and then, with r²SCAN+rVV10, the best at each charge that the defect held. A relaxation stops, often at its first step in the second functional, once it is predicted to gain under 4 meV more in the first or 8 meV in the second, and that gain is counted. One that runs out of steps may have up to 50 meV left. The size correction (after Kumagai and Oba) uses a static permittivity of 13.3, from our DFT code's perturbation theory with r²SCAN. That functional gives this crystal a direct gap of only 0.47 eV, so the permittivity is a rough one, from a coarse k-mesh that avoids the points of high symmetry.", "F₂ is taken as no richer than at 1000 K and 1 bar, and all else is at 0 K.", "Only the nearest neighbours are listed, so longer bonds may be left out.", "The remaining notes are on the crystal's structure and ground state.", "The ground state's two gaps alone don't show whether spin–orbit coupling has inverted the bands.", "With spin–orbit coupling a gap in r²SCAN+rVV10 is usually too narrow, unless the bands are inverted, so it needn't be nearer the real one than the gap without."], "caution": "The crystal's structure or ground state is in some doubt; see the notes after the results.", "structure": {"cell": {"a": 4.312, "c": 53.007}, "sites": [["Cd", "3a", 0, 0, 0], ["Ga", "3a", 0, 0, 0.1981], ["Ga", "3a", 0, 0, 0.3986], ["Ga", "3a", 0, 0, 0.5979], ["Ga", "3a", 0, 0, 0.7982], ["Sb", "3a", 0, 0, 0.1481], ["Sb", "3a", 0, 0, 0.5479], ["Sb", "3a", 0, 0, 0.7481], ["Sb", "3a", 0, 0, 0.9478], ["Se", "3a", 0, 0, 0.3526]], "relaxed_in": "r²SCAN+rVV10", "starting_structure": "a calculated one, made by putting other elements into a structure from the Materials Project or the Crystallography Open Database and relaxing it with the learned potential PET-OMat"}, "values": {"host_band_gap_eV": 0.8, "stable_charges": [1, -1], "transition_levels": [{"charges": "+1/-1", "above_valence_band_eV": 0.37, "below_conduction_band_eV": 0.43}], "formation_energy_with_fermi_level_at_valence_band_top_eV": {"+1": 1.06, "-1": 1.8}, "formation_energy_with_fermi_level_in_mid_gap_eV": 1.4, "growth_for_these_energies": {"favours_the_defect": "most", "chemical_potentials_from_elements_at_0_K_eV": {"F": -3.84, "Se": -1.45}, "in_equilibrium_with": ["the phases into which the crystal would decompose, in its place", "elemental Cd", "solid CdSe from the Materials Project", "solid GaSb from the Materials Project", "solid CdSb from the Materials Project", "solid GaF₃ from the Materials Project"]}}, "ground_state": {"method": "r²SCAN+rVV10", "program": "our DFT code", "energy_above_hull_meV_per_atom": 7, "magnetic_order": "none"}, "notes_on_the_results": {"notes": ["Aligned by the mean electrostatic potential, HSE06's valence-band top lies 0.13 eV below r²SCAN+rVV10's, and its conduction-band bottom 0.22 eV above r²SCAN+rVV10's, whose gap is 0.44 eV with the supercell's settings. These values leave out spin–orbit coupling, which narrows the ground state's gap by 0.21 eV. Unless it is said below, a deep level stays put while those edges move, so its depth changes by that edge's shift.", "The level (+1/−1) takes more than one electron at once (negative U), and there the charge 0 lies 0.34 eV higher by a hydrogen-like estimate.", "At a charge of +1, it has 1 Ga at 1.93 Å and 2 Cd at 2.66 to 2.73 Å, where Se had 1 Ga at 2.44 Å and 3 Cd at 2.69 Å (of which 1 Cd is now 3.63 Å away), and lies 0.5 Å off the site. At a charge of −1, it has 2 Cd at 2.29 Å and 1 Ga at 2.31 Å, where Se had 1 Ga at 2.44 Å and 3 Cd at 2.69 Å (of which 1 Cd is now 3.22 Å away), and lies 1.1 Å off the site, and one Ga atom has moved 0.9 Å towards the defect's site.", "These energies put the crystal 7 meV per atom above its competing phases of other formulas, which is within the functional's error, so it is taken as level with them, which narrows the chemical potentials' range or fixes them.", "The remaining notes are on the crystal's structure and ground state.", "In r²SCAN+rVV10, a gap as narrow as this crystal's is often half the real one, or less."], "on_the_method": {"known_error": "Twenty donors' levels were 0.15 eV from measured ones on average, but the seven deeper than 0.1 eV were 0.4 off and the worst 1.4; formation energies were 0.5 eV off for Schottky and Frenkel pairs, nearly all in halides, and a like calculation of neutral oxygen vacancies was 0.8 eV off."}}, "run_times": {"this_property": ["Our DFT code, r²SCAN single point, 2 runs (10 atoms): 5 s (49 k-points) and 10 s (169 k-points) on 4 vCPUs (AMD EPYC 9R45).", "Our DFT code, r²SCAN single point with band energies, 2 runs (10 atoms, 100 k-points): 11 s (bands at 20 k-points) and 19 s (bands at 55 k-points) on 4 vCPUs.", "Our DFT code, HSE06 single point with band energies (10 atoms, 64 k-points, bands at 3 k-points): 2.7 min on 16 vCPUs (AMD EPYC).", "Our DFT code, r²SCAN single point with band energies (10 atoms, 100 k-points, bands at 4 k-points): 11 s on 4 vCPUs (AMD EPYC).", "Our DFT code, r²SCAN DFPT permittivity and Born charges with their ground state (10 atoms, 25 k-points): 5.5 min on 4 vCPUs (AMD EPYC).", "Our DFT code, r²SCAN DFPT Γ-point phonons with their ground state (10 atoms, 25 k-points): 6.0 min on 16 vCPUs (AMD EPYC).", "pydefect, finite-size charge corrections, 11 runs: 2 to 4 s each on 4 vCPUs, summing to 32 s.", "Its runs, timed or not, include those on the perfect crystal, and any on an element, but not those behind its hull of competing phases."]}}